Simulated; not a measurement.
{"formula": "Rb2KHg3F12", "space_group": "P-1", "property": "effective masses", "method": {"name": "r²SCAN without spin–orbit coupling or phonons, as the bare bands' conductivity masses, averaged over each edge's carriers at 300 K", "program": "The DFT code and BoltzTraP2 26.3.1"}, "notes": ["A carrier's mass is the harmonic mean over directions.", "The distance to the next band is the least at one k-point, among the states within 0.1 eV of the edge.", "A density-of-states mass is that of one band with both spins which would hold as many carriers.", "Spin–orbit coupling on its heavy atoms can change the masses markedly.", "The moments are held in their order, which a real crystal may have lost at 300 K. Another order, even of nearly the same energy, can halve or double a heavy mass.", "Values are capped at 50 mₑ. A heavier mass is only rough, and the interpolation's noise can make it far too light.", "Coordinates of k are in the reciprocal axes of the conventional cell.", "The remaining notes are on the crystal's structure and ground state.", "r²SCAN can choose the wrong magnetic order, or give one to a crystal that really has none."], "caution": "Some of these results are doubtful; see the notes after them.", "structure": {"cell": {"a": 7.449, "b": 7.688, "c": 7.901, "alpha": 62.97, "beta": 88.39, "gamma": 61.37}, "sites": [["Rb", "2i", 0.3857, 0.2922, 0.5547], ["K", "1a", 0, 0, 0], ["Hg", "1b", 0, 0, 0.5], ["Hg", "1c", 0, 0.5, 0], ["Hg", "1e", 0.5, 0.5, 0], ["F", "2i", 0.073, 0.3627, 0.8223], ["F", "2i", 0.1076, 0.724, 0.8524], ["F", "2i", 0.1636, 0.7748, 0.4012], ["F", "2i", 0.2481, 0.0465, 0.4947], ["F", "2i", 0.3913, 0.2843, 0.1586], ["F", "2i", 0.415, 0.6388, 0.1777]], "relaxed_in": "r²SCAN", "starting_structure": "a calculated one from the Alexandria database"}, "values": {"electron_mass_mₑ": 6.4, "electron_masses_by_direction_mₑ": {"along [01−1]": 2.2, "at 21° from the normal to the bc plane": "over 50", "at 18° from [1−1−1]": "over 50"}, "electron_density_of_states_mass_mₑ": 6.6, "effective_density_of_conduction_states_at_300_K_per_cm3": 4.2e+20, "conduction_bottom_at": "zone-boundary point k = (0.5, 0, −0.5)", "distance_to_the_next_conduction_band_of_its_spin_eV": 0.62, "distance_to_the_conduction_bottom_of_the_other_spin_eV": 0.47, "hole_mass_mₑ": 15, "hole_masses_by_direction_mₑ": {"at 3° from [1−1−1]": 7.2, "at 10° from [110]": 19, "at 20° from [1−11]": "over 50"}, "hole_density_of_states_mass_mₑ": 9.4, "effective_density_of_valence_states_at_300_K_per_cm3": 7.3e+20, "valence_top_at": "zone-boundary point k = (0.5, 0, 0)", "distance_to_the_next_valence_band_of_its_spin_eV": 0.51, "distance_to_the_valence_top_of_the_other_spin_eV": 0.26}, "ground_state": {"method": "r²SCAN", "program": "dft", "energy_above_hull_meV_per_atom": 22, "magnetic_order": "ferrimagnetic", "kind_of_order_is_decided_in_this_method": false}, "notes_on_the_results": {"notes": ["Electrons, whose edge lies at the zone-boundary point k = (0.5, 0, −0.5): 2.21 mₑ along [01−1], 64 at 21° from the normal to the bc plane and 930 at 18° from [1−1−1], with a harmonic mean of 6.40. Their density-of-states mass, that of one band with both spins which would hold as many carriers as all their valleys do, is 6.59 mₑ. At the edge's own wavevector, the next band of its spin lies 0.84 eV higher. Among the states within 0.1 eV of the edge, that vertical distance falls to about 0.62 eV. The other spin's edge lies about 0.47 eV higher.", "Holes, whose edge lies at the zone-boundary point k = (0.5, 0, 0): 7.20 mₑ at 3° from [1−1−1], 18.7 at 10° from [110] and 130 at 20° from [1−11], with a harmonic mean of 15.0. Their density-of-states mass, that of one band with both spins which would hold as many carriers as all their valleys do, is 9.42 mₑ. At the edge's own wavevector, the next band of its spin lies 0.60 eV lower. Among the states within 0.1 eV of the edge, that vertical distance falls to about 0.51 eV. The other spin's edge lies about 0.26 eV lower.", "The gap of these bands, 0.28 eV, is well under HSE06's, 1.47, so their edges may be other states than the real ones, or have other shapes.", "The remaining notes are on the crystal's structure and ground state.", "The crystal's relaxation moved far from the starting structure.", "The crystal's relaxation began in space group R-3m with 18 atoms in the primitive cell, and didn't keep that symmetry.", "The magnetic order is undecided, since the lowest states are too close to rank with confidence.", "In r²SCAN, a gap as narrow as this crystal's is often half the real one, or less."], "on_the_method": {"known_error": "We have no test on magnets or on bands as narrow as its electrons' and holes', whose masses depend strongly on the functional, and whose real carriers often hop as small polarons."}}, "run_times": {"this_property": ["r²SCAN single point with band energies, 2 runs (18 atoms, 120 k-points, spin-polarised): 2.8 min (bands at 92 k-points) and 3.0 min (bands at 1 k-point) on 4 vCPUs (Intel Xeon).", "r²SCAN single point with band energies, 3 runs (18 atoms, 120 k-points, spin-polarised): from 76 s (bands at 291 k-points) to 1.8 min (bands at 320 k-points) on 16 vCPUs (Intel Xeon), summing to 4.5 min.", "BoltzTraP2, band interpolation and Boltzmann transport (18 atoms, 4 bands, 347 irreducible k-points): 4 s on 4 vCPUs (AMD EPYC).", "Together these used 95 vCPU-minutes."]}}